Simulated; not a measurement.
{"material": "amorphous SiO₂/largely crystalline HfO₂ with an oxide layer of 75% Li and 25% Na", "family": "dipole layers between amorphous silica and largely crystalline hafnia", "design": {"dopant": "Li", "codopant": "Na", "share": 25}, "added_cations_1e14_per_cm2": {"Li": 5.44, "Na": 1.81}, "method": "Learned potentials made this structure. NEP89 quenched the two films, and PET-MAD relaxed them, and then, with every mass set to 25 u, melted the middle of the stack at 5000 K, held it at 3200 K for 4.5 ps, cooled it to 1400 K in 9 ps and then to 100 K, and relaxed it. r²SCAN at 500 eV (PAW, Γ point, dipole correction) then relaxed it for up to 12 steps, towards 0.12 eV/Å. Atoms tagged 0 stayed where the potentials put them, and those tagged 2 moved as one body. The undoped stacks' and crystalline oxides' values were calculated beforehand in the DFT code, with the same PAW files. A threshold shift is the vacuum step of a blank, which is the same stack with a layer of HfO₂, less this stack's.", "check_against_measurements": "This method missed its check: for six elements, differences between mean shifts were 0.32 V off, where 0.25 was allowed and predicting no change gives 0.44. That supports a large change's direction, and not its size. The other quantities are unchecked. No measured shift was compared for Li. No measured shift was compared for Na.", "limits": "There is no silicon channel, gate metal or fixed charge, and the layer was put at the interface by hand. The potentials have no explicit long-range electrostatics. PET-MAD's energies favour large dipoles more than r²SCAN's do, so it probably exaggerates differences between layers. The slab's free faces can set its gap. The melt's height is fixed by an assumed volume for each oxide, which the added thickness mostly repeats.", "note": "This is one small glass. Its step scatters from glass to glass by 0.6 to 1.2 V, depending on the layer, so only the mean of many is a prediction. A state's shares are as the DFT code divides it among the atoms, and another division would give other shares.", "zero_of_the_shifts": "The blank only adds HfO₂ to HfO₂, which should shift nothing, yet its vacuum step lies 0.26 ± 0.05 V from that of the stack with no layer, for an unknown cause. So the zero of these shifts is unsure by about that much, and those from the blank were mostly more negative than the measured ones.", "threshold_shift_of_all_cells_V": {"mean": -1.028, "standard_error": 0.078, "cells": 127, "mean_from_the_stack_with_no_layer": -0.762}, "r2SCAN": {"vacuum_step_hafnia_less_silica_eV": -0.137, "slab_gap_eV": 3.827, "highest_filled_state_shares": {"O": 0.96, "Si": 0.0, "Hf": 0.04, "Li": 0.0, "Na": 0.0}, "lowest_empty_state_shares": {"O": 0.61, "Si": 0.21, "Hf": 0.02, "Li": 0.1, "Na": 0.06}, "threshold_shift_V": -1.471, "largest_force_left_eV_per_angstrom": 0.367, "dopants": {"Li": {"effective_coordination_number": 2.84, "oxygen_bond_angstrom": 1.923, "share_of_its_oxygens_on_Si": 0.59, "share_of_its_oxygens_on_Hf": 0.53}, "Na": {"effective_coordination_number": 3.2, "oxygen_bond_angstrom": 2.374, "share_of_its_oxygens_on_Si": 0.33, "share_of_its_oxygens_on_Hf": 0.83}}, "Si_O_Si_bridges": 46, "oxygens_on_one_Si": 6, "O_O_bonds": 0}, "structure_from_the_learned_potentials": {"cell_angstrom": [10.5, 10.5, 28.0], "elements": "O O O Si O Si O Si O O O Si Si O Si O Si O O Si O O O Si Si O O O Si Si O Si O Si O Si O Si O Si O O Si O Si O O O O Si O O O O O O O O O O Si O Si O Si O O O O O Si O Hf Hf O Hf O O O O O O Hf O Hf Hf O Hf O Hf O O O O O Hf Hf Hf O O Hf O Hf O O O O Hf Hf O O O Hf O O O Hf O O Hf O O O Hf O O O O O O Hf O Hf O O O Hf O O Hf O O Hf O O Li Li O Li Li O Na Na O Li Li", "tags": "111010011010001111101001000000111001010101100100101101010011110010001110222112122122121111221112111212121121212122121122212221212111212212121221111111111111", "positions_angstrom": [[2.389, 5.927, 10.157], [4.071, 2.018, 12.02], [4.266, 0.326, 9.977], [3.048, 6.274, 8.717], [5.987, 6.205, 10.191], [3.704, 4.766, 6.251], [3.866, 1.414, 7.762], [4.023, 0.446, 11.582], [1.14, 1.994, 13.442], [5.513, 8.206, 5.637], [6.578, 5.289, 12.508], [8.765, 9.824, 6.569], [5.03, 0.634, 8.578], [2.208, 0.648, 5.813], [1.233, 0.384, 13.048], [2.614, 10.411, 12.208], [5.679, 7.437, 9.222], [5.328, 10.151, 12.163], [8.682, 1.504, 10.103], [8.962, 6.721, 6.76], [1.137, 6.325, 12.275], [8.94, 5.704, 8.04], [10.147, 10.12, 5.725], [1.866, 5.126, 11.539], [7.987, 1.631, 8.556], [7.657, 6.452, 5.79], [0.04, 3.918, 9.197], [5.44, 9.821, 7.687], [5.764, 9.775, 6.08], [8.961, 4.293, 8.837], [10.281, 0.036, 12.313], [6.518, 9.213, 11.524], [0.95, 1.88, 8.274], [3.611, 1.467, 6.161], [2.461, 5.691, 5.648], [6.768, 6.671, 13.453], [8.666, 0.412, 7.759], [9.304, 0.195, 10.983], [1.766, 6.825, 7.895], [0.737, 0.437, 9.003], [6.324, 6.992, 7.834], [8.029, 4.459, 10.245], [3.928, 3.362, 11.09], [6.371, 1.542, 8.629], [6.106, 6.777, 6.228], [9.01, 2.657, 13.056], [8.414, 3.063, 7.907], [5.112, 5.533, 5.825], [10.157, 9.924, 9.808], [1.471, 6.856, 6.286], [6.196, 8.767, 9.99], [7.941, 9.977, 11.515], [4.819, 0.511, 5.485], [3.289, 4.481, 12.127], [8.879, 8.308, 7.165], [5.452, 3.738, 10.668], [3.632, 4.993, 7.872], [3.628, 3.132, 5.839], [0.97, 3.791, 11.3], [1.127, 1.284, 10.459], [10.144, 2.454, 14.147], [6.623, 7.917, 12.422], [1.202, 9.896, 6.231], [1.726, 8.403, 5.752], [6.556, 4.911, 10.927], [1.096, 9.805, 7.836], [4.09, 7.516, 8.915], [7.354, 10.024, 5.752], [7.663, 6.469, 16.691], [2.895, 3.156, 9.846], [1.218, 2.836, 9.77], [10.402, 6.494, 6.019], [4.239, 9.269, 22.081], [9.496, 9.264, 22.093], [5.386, 0.516, 22.515], [3.208, 9.234, 18.373], [4.29, 3.608, 18.192], [0.46, 2.264, 20.697], [1.96, 9.02, 16.756], [5.711, 5.768, 20.696], [5.382, 4.019, 22.51], [4.919, 5.611, 16.824], [4.235, 5.765, 22.081], [8.242, 2.264, 20.51], [5.83, 0.294, 17.319], [1.577, 0.516, 20.979], [7.103, 4.283, 18.683], [0.644, 7.58, 17.217], [10.343, 7.019, 15.464], [8.419, 5.899, 18.483], [0.463, 9.266, 20.698], [8.237, 5.767, 20.51], [1.885, 4.11, 18.72], [9.847, 5.122, 17.294], [9.657, 7.516, 18.619], [1.572, 7.514, 20.975], [8.866, 5.415, 15.408], [2.863, 2.043, 18.268], [7.052, 7.566, 18.816], [2.946, 0.52, 22.454], [0.902, 0.419, 16.417], [0.139, 7.51, 22.508], [3.4, 5.642, 18.404], [5.382, 7.516, 22.512], [2.108, 6.038, 16.882], [7.189, 0.323, 18.794], [8.2, 0.516, 22.472], [5.834, 7.507, 16.827], [4.236, 2.265, 22.083], [2.913, 0.964, 16.499], [2.985, 5.762, 20.492], [5.975, 1.976, 16.364], [1.573, 4.014, 20.976], [2.991, 9.277, 20.493], [4.397, 7.49, 18.396], [5.717, 9.269, 20.702], [6.016, 3.878, 17.081], [8.344, 6.604, 13.849], [2.942, 4.017, 22.45], [9.494, 2.261, 22.093], [0.457, 5.763, 20.693], [7.34, 4.156, 15.537], [8.197, 7.516, 22.467], [6.827, 4.016, 20.992], [0.139, 4.013, 22.511], [4.376, 0.499, 18.653], [2.989, 2.264, 20.492], [10.338, 3.918, 14.938], [2.943, 7.518, 22.444], [1.762, 0.341, 18.842], [8.393, 9.192, 18.392], [9.867, 1.278, 15.232], [9.491, 5.762, 22.092], [9.973, 9.586, 17.15], [8.196, 4.015, 22.466], [8.246, 9.274, 20.511], [1.137, 4.146, 16.654], [0.143, 0.513, 22.514], [1.89, 7.555, 18.913], [6.831, 0.517, 20.996], [7.188, 9.235, 16.722], [5.716, 2.266, 20.703], [6.826, 7.517, 20.993], [2.624, 3.909, 15.442], [0.932, 2.27, 17.28], [1.17, 7.446, 10.717], [3.517, 5.505, 15.462], [4.658, 9.235, 16.609], [2.711, 3.061, 13.87], [3.194, 9.825, 15.468], [1.362, 10.099, 14.45], [8.924, 9.046, 15.069], [7.234, 2.263, 14.402], [5.807, 6.982, 14.707], [0.223, 6.975, 13.68], [9.493, 3.582, 11.581]]}, "structure_after_r2SCAN": {"cell_angstrom": [10.5, 10.5, 28.0], "elements": "O O O Si O Si O Si O O O Si Si O Si O Si O O Si O O O Si Si O O O Si Si O Si O Si O Si O Si O Si O O Si O Si O O O O Si O O O O O O O O O O Si O Si O Si O O O O O Si O Hf Hf O Hf O O O O O O Hf O Hf Hf O Hf O Hf O O O O O Hf Hf Hf O O Hf O Hf O O O O Hf Hf O O O Hf O O O Hf O O Hf O O O Hf O O O O O O Hf O Hf O O O Hf O O Hf O O Hf O O Li Li O Li Li O Na Na O Li Li", "tags": "111010011010001111101001000000111001010101100100101101010011110010001110222112122122121111221112111212121121212122121122212221212111212212121221111111111111", "positions_angstrom": [[2.516, 5.821, 10.183], [4.091, 1.68, 12.017], [4.388, 0.156, 9.953], [3.048, 6.274, 8.717], [5.785, 5.958, 10.077], [3.704, 4.766, 6.251], [3.866, 1.414, 7.762], [4.193, 0.11, 11.536], [1.468, 1.209, 13.255], [5.513, 8.206, 5.637], [6.557, 5.063, 12.338], [8.765, 9.824, 6.569], [5.03, 0.634, 8.578], [2.208, 0.648, 5.813], [1.471, -0.396, 12.873], [2.811, 9.824, 11.896], [5.67, 7.322, 9.24], [5.49, 9.864, 12.179], [8.654, 1.563, 10.088], [8.962, 6.721, 6.76], [1.449, 6.174, 12.408], [8.94, 5.704, 8.04], [10.147, 10.12, 5.725], [1.988, 4.978, 11.549], [7.987, 1.631, 8.556], [7.657, 6.452, 5.79], [0.04, 3.918, 9.197], [5.44, 9.821, 7.687], [5.764, 9.775, 6.08], [8.961, 4.293, 8.837], [10.567, -0.738, 12.155], [6.794, 9.032, 11.543], [0.991, 1.824, 8.339], [3.611, 1.467, 6.161], [2.461, 5.691, 5.648], [7.074, 6.318, 13.258], [8.666, 0.412, 7.759], [9.489, 0.296, 11.156], [1.766, 6.825, 7.895], [0.586, 0.377, 8.996], [6.324, 6.992, 7.834], [7.975, 4.396, 10.177], [3.933, 3.065, 11.083], [6.371, 1.542, 8.629], [6.106, 6.777, 6.228], [9.434, 1.541, 12.517], [8.414, 3.063, 7.907], [5.112, 5.533, 5.825], [9.992, 9.949, 9.767], [1.471, 6.856, 6.286], [6.348, 8.54, 10.052], [8.044, 10.015, 11.592], [4.819, 0.511, 5.485], [3.374, 4.216, 12.094], [8.879, 8.308, 7.165], [5.444, 3.434, 10.603], [3.632, 4.993, 7.872], [3.628, 3.132, 5.839], [0.976, 3.718, 11.312], [0.779, 1.254, 10.545], [10.448, 1.578, 13.845], [7.087, 7.722, 12.41], [1.202, 9.896, 6.231], [1.726, 8.403, 5.752], [6.464, 4.696, 10.782], [1.096, 9.805, 7.836], [4.09, 7.516, 8.915], [7.354, 10.024, 5.752], [7.859, 5.405, 16.389], [2.853, 2.882, 9.89], [1.151, 2.766, 9.796], [10.402, 6.494, 6.019], [4.692, 8.376, 21.734], [9.949, 8.371, 21.746], [5.839, -0.377, 22.168], [3.646, 8.4, 18.058], [4.714, 2.793, 17.79], [0.912, 1.371, 20.349], [2.416, 8.189, 16.425], [6.164, 4.875, 20.348], [5.835, 3.126, 22.163], [5.21, 4.819, 16.406], [4.688, 4.872, 21.733], [8.695, 1.371, 20.163], [6.285, -0.494, 17.037], [2.03, -0.377, 20.631], [7.476, 3.388, 18.308], [1.05, 6.784, 16.868], [10.575, 6.172, 15.24], [8.788, 4.992, 18.144], [0.915, 8.373, 20.35], [8.69, 4.874, 20.162], [2.29, 3.247, 18.359], [10.074, 4.117, 16.888], [10.045, 6.6, 18.218], [2.025, 6.622, 20.627], [9.132, 4.601, 15.034], [3.319, 1.237, 17.913], [7.48, 6.693, 18.476], [3.398, -0.372, 22.106], [1.346, -0.412, 16.175], [0.592, 6.617, 22.161], [3.762, 4.806, 18.027], [5.834, 6.623, 22.164], [2.4, 5.183, 16.543], [7.642, -0.538, 18.483], [8.653, -0.377, 22.124], [6.209, 6.702, 16.594], [4.689, 1.372, 21.735], [3.336, 0.165, 16.136], [3.438, 4.869, 20.144], [6.407, 1.175, 16.05], [2.026, 3.121, 20.628], [3.443, 8.384, 20.146], [4.798, 6.621, 18.117], [6.17, 8.376, 20.354], [6.42, 3.137, 16.645], [8.627, 5.946, 13.543], [3.395, 3.124, 22.102], [9.946, 1.368, 21.745], [0.91, 4.87, 20.345], [7.612, 3.307, 14.929], [8.649, 6.624, 22.119], [7.28, 3.124, 20.645], [0.592, 3.12, 22.163], [4.801, -0.29, 18.329], [3.442, 1.371, 20.145], [10.53, 3.079, 14.481], [3.396, 6.625, 22.096], [2.197, -0.525, 18.456], [8.829, 8.319, 18.07], [10.148, 0.43, 14.93], [9.944, 4.869, 21.744], [10.413, 8.764, 16.871], [8.648, 3.122, 22.119], [8.698, 8.381, 20.163], [1.416, 3.293, 16.366], [0.596, -0.38, 22.166], [2.304, 6.678, 18.559], [7.284, -0.376, 20.648], [7.62, 8.39, 16.419], [6.169, 1.373, 20.355], [7.279, 6.624, 20.646], [2.91, 3.05, 15.186], [1.303, 1.419, 16.979], [1.955, 7.543, 11.296], [3.716, 4.696, 15.103], [5.073, 8.456, 16.401], [3.009, 2.185, 13.683], [3.689, 9.002, 15.212], [1.706, 9.262, 14.209], [9.27, 8.725, 14.778], [7.338, 1.372, 13.88], [6.144, 6.554, 14.525], [0.064, 6.523, 13.467], [9.459, 3.096, 11.364]]}, "run_times": ["melt and quench of 2 cells with the learned potential PET-MAD, 64 runs (156 atoms): 2,222 to 4,991 s each on 4 vCPUs (AMD EPYC, Intel Xeon).", "r²SCAN relaxation, 127 runs (156 atoms): 95 to 758 s each on 16 vCPUs (AMD EPYC, Intel Xeon).", "HSE06 single point, 4 runs (156 atoms): 324 to 595 s each on 16 vCPUs (AMD EPYC, Intel Xeon)."]}